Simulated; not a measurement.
{"formula": "MgAuF5", "space_group": "P-1", "property": "electronic permittivity and Born charges", "method": {"name": "HSE06 perturbation theory, with the ions held, on the structure from r²SCAN", "program": "dft", "known_error": "In our tests of HSE06 on 19 crystals without moments, the electronic permittivity was typically 2% from the measured one, and at worst 35% too low."}, "notes": ["The indices and the reflectance, at normal incidence, hold well below the gap and above the vibrations, and the polarisability is by Clausius and Mossotti's relation. A single permittivity is a mean over directions, and the single index and the reflectance follow from the mean electronic permittivity. The principal indices are listed lowest first, and the birefringence is their spread.", "Tensors have x along a and y in the plane of a and b, and a Born tensor is that of the atom at its site's listed position, with a row for each direction of the field. An element's sites are numbered in the structure's order.", "The structure's stability wasn't tested in HSE06.", "The values leave out spin–orbit coupling.", "The remaining notes are on the crystal's structure and ground state.", "In our tests on compounds of Rh, Ir, Pd, Pt or Au with oxygen or a halogen, the gap in r²SCAN was typically 30 to 50% narrower than HSE06's, which may itself be too wide."], "structure": {"cell": {"a": 3.807, "b": 4.985, "c": 5.4, "alpha": 91.22, "beta": 97.67, "gamma": 109.53}, "sites": [["Mg", "1a", 0, 0, 0], ["Au", "1g", 0, 0.5, 0.5], ["F", "1d", 0.5, 0, 0], ["F", "2i", 0.14, 0.3629, 0.8157], ["F", "2i", 0.1842, 0.2353, 0.3363]], "relaxed_in": "r²SCAN", "starting_structure": "a calculated one, made by putting other elements into a structure from the Materials Project or the Crystallography Open Database and relaxing it with the learned potential PET-OMat"}, "values": {"electronic_permittivity": 2.34, "refractive_index": 1.53, "principal_refractive_indices": [1.402, 1.582, 1.594], "birefringence": 0.192, "reflectance_below_the_gap": 0.044, "electronic_polarisability_Å3_per_formula_unit": 7.03, "electronic_permittivity_tensor": [[2.28, -0.28, -0.04], [-0.28, 2.23, -0.04], [-0.04, -0.04, 2.5]], "born_charges_e": [{"site": "Mg", "mean": 2.32, "tensor": [[1.96, -0.31, -0.26], [0.05, 2.46, 0.24], [-0.02, -0.37, 2.56]]}, {"site": "Au", "mean": 2.34, "tensor": [[2.19, -0.9, -0.01], [-0.88, 2.01, -0.19], [-0.09, -0.1, 2.82]]}, {"site": "F1", "mean": -1.11, "tensor": [[-1.35, 0.06, 0.08], [0.04, -0.95, -0.12], [0, 0.03, -1.04]]}, {"site": "F2", "mean": -0.88, "tensor": [[-0.46, 0.16, -0.24], [0.08, -0.85, 0.52], [-0.19, 0.65, -1.33]]}, {"site": "F3", "mean": -0.9, "tensor": [[-0.94, 0.42, 0.34], [0.31, -0.91, -0.48], [0.25, -0.43, -0.84]]}]}, "ground_state": {"method": "r²SCAN", "program": "dft", "energy_above_hull_meV_per_atom": 17, "magnetic_order": "none"}, "run_times": {"this_property": ["HSE06 single point (7 atoms, 48 k-points): 10 s on 16 vCPUs (AMD EPYC).", "HSE06 DFPT permittivity and Born charges with their ground state (7 atoms, 48 k-points, further k-points of its own for the field's response): 25 s on 16 vCPUs (AMD EPYC).", "Together these used 9.3 vCPU-minutes."]}}